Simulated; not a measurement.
{"formula": "ZnV2O6", "space_group": "C2/m", "property": "refractive index and optical absorption", "method": {"name": "r²SCAN by independent particles, moved to HSE06's gap, without excitons, local fields, phonons or spin–orbit coupling", "program": "dft", "known_error": "In our tests on 54 crystals with direct gaps over 1.2 eV, it missed the refractive index measured below the gap by 3% on average, while Abbe numbers were about a quarter too high, and absorption near the edge was often only half the measured."}, "notes": ["The onsets share the error of HSE06's gap. In our tests on 25 oxides of early transition metals to which it gave 2 to 4 eV, HSE06 missed the measured gap, mostly an edge of absorption, by 0.4 eV on average, and was usually too wide.", "Coordinates of k are in the reciprocal axes of the conventional cell.", "The remaining notes are on the crystal's structure and ground state.", "A measured crystal that otherwise matches it is reported with a distortion to a lower symmetry, which the calculated one lacks.", "In our tests on thirteen oxides of pentavalent V, the gap in r²SCAN was from 13% narrower than the measured one to 30% wider, and more often wider."], "values": {"refractive_index_at_long_wavelengths": 2.3, "electronic_permittivity": 5.31, "refractive_index_at_589_nm": 2.41, "refractive_index_at_589_nm_by_polarisation": {"nearly perpendicular to the ab plane": 2.3, "along b": 2.35, "at 8° from a": 2.56}, "birefringence_at_long_wavelengths": 0.223, "birefringence_at_589_nm": 0.256, "abbe_number": 17, "onset_of_direct_absorption_at_1_per_μm_eV": 3.86, "onset_above_band_gap_eV": 0.04, "onset_of_direct_absorption_at_10_per_μm_eV": 4.35, "direct_absorption_at_589_nm_per_μm": 0, "efficiency_of_an_ideal_solar_cell_0.5_μm_thick_by_direct_absorption_percent": 0.1}, "structure": {"cell": {"a": 9.264, "b": 3.478, "c": 6.633, "beta": 110.33}, "sites": [["Zn", "2a", 0, 0, 0], ["V", "4i", 0.1959, 0, 0.6607], ["O", "4i", 0.0379, 0, 0.7276], ["O", "4i", 0.3058, 0, 0.4324], ["O", "4i", 0.3458, 0, 0.8887]], "relaxed_in": "r²SCAN", "starting_structure": "a calculated one from the Alexandria database"}, "measured": ["The measured optical gap is 2.09 eV, from a Tauc plot for an indirect gap, at an unstated temperature, by diffuse reflectance, on a powder, for the crystal whose published structure has space group C2 (Lakshminarasimhan et al., Journal of Solid State Chemistry, 2022).", "A measured optical gap includes the effect of vibrations, which usually narrow it, by as much as 1 eV in the widest gaps. The exciton's binding lowers it too, and only some calculations include that. It can lie above a calculated one where the gap is indirect or forbidden, or where it is read from a Tauc plot, which depends on the kind of transition that is assumed."], "ground_state": {"method": "r²SCAN", "program": "dft", "energy_above_hull_meV_per_atom": 4, "magnetic_order": "none"}, "notes_on_the_results": {"notes": ["Every transition is moved up by 1.19 eV, which makes the least direct gap 3.85 eV, as in HSE06. The band gap in HSE06 is 3.82 eV, and without phonons nothing is absorbed between the two.", "The transition across r²SCAN's least direct gap, at a point near k = (0.5, 0.41, −0.55), is weak: its Kane energy 2|p|²/m is 0.22 eV, as a mean over polarisations. No transition at that point up to 3.0 eV higher has a mean Kane energy of 1 eV.", "Some polarisation reaches 1 per μm at 3.85 eV, and at 4.25 eV all of them do, a spread of 0.40 eV. The first polarisation lies along a and the last along b, 90° apart.", "Up to 11 eV, the mean ε₂, smoothed, has peaks of 11 at 5.4 eV and 6.9 at 8.0 eV."]}, "run_times": {"this_property": ["HSE06 single point with band energies (9 atoms, 108 k-points, bands at 6 k-points): 15 s on 16 vCPUs (AMD EPYC).", "r²SCAN single point with independent-particle optics, 2 runs (9 atoms, 192 k-points): 12 s (1 k-point for the optics, 24 empty bands) and 3.3 min (34 empty bands) on 4 vCPUs (AMD EPYC).", "Together these used 18 vCPU-minutes."]}}